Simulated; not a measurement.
{"formula": "PdAu6Zn", "space_group": "I4/mmm", "property": "orbital make-up of the electronic states", "method": {"name": "r²SCAN, with Löwdin's projections of the states", "program": "our DFT code", "known_error": "In our tests on 61 crystals, our DFT code and VASP agreed within 0.05 eV on a centre and 1 point on a share nine times in ten, but another choice of orbitals often changes a share by 10 to 60% of itself, and typically moves a centre by 0.1 eV, or by 0.3 for an early metal's d and 0.7 for a metal's p."}, "notes": ["Our DFT code projects the states on free atoms' orbitals, made orthogonal by Löwdin's method, and our own script averages over energy, so counts and shares are approximate.", "A shell's centre is the mean energy of the middle 80% of its filled states, over all its element's atoms, and its marks are the means around their 10% and 90% points. Its count includes its share of the bonds, so a formally empty shell has one too.", "In our tests against measurement (in arXiv:1505.05245 and arXiv:2007.11150), r²SCAN put the d states of Zn and Cd 1.6 to 3.2 eV too high.", "Energies are from the Fermi level, and states are counted down to −12 eV, or −17 for Zn 3d. A shell may have gaps between its marks, so its centre is a mean and needn't be a level. Weight in a distant band can pull a mark far out, and the centre too.", "Densities of states are of both spins, and are converged to about 5%, except beside narrow peaks and in dips. Those at the Fermi level are averaged over about 0.1 eV, so beside a steep edge they take in its tail.", "These states are calculated without spin–orbit coupling, which would split Au 5d."], "caution": "Some of these results are doubtful; see the notes after them.", "values": {"filled_shells": {"Pd 4d": {"electrons_per_atom": 9.5, "centre_eV": -2.55, "lower_mark_eV": -5.2, "upper_mark_eV": -1.2}, "Au 5d": {"electrons_per_atom": 9.8, "centre_eV": -4.37, "lower_mark_eV": -6.4, "upper_mark_eV": -2.3}, "Zn 3d": {"electrons_per_atom": 10.0, "centre_eV": -7.55, "lower_mark_eV": -7.7, "upper_mark_eV": -6.6}}, "states_at_the_fermi_level_per_eV_per_atom": 0.31, "mean_states_per_eV_per_atom_in_ranges_from_the_fermi_level": {"−1.5 to 0 eV": 0.41, "−0.3 to 0 eV": 0.32, "0 to 0.3 eV": 0.3, "0 to 1.5 eV": 0.26}, "shares_at_the_fermi_level_percent": {"Au 5d": 23, "Pd 4d": 10, "the rest": 67}, "states_at_the_fermi_level_per_eV_per_atom_of_its_element": {"Pd 4d": 0.25, "Au 5d": 0.096, "Zn 3d": 0.007}}, "structure": {"cell": {"a": 4.01, "c": 16.669}, "sites": [["Pd", "2a", 0, 0, 0], ["Au", "4e", 0, 0, 0.2463], ["Au", "8g", 0, 0.5, 0.1185], ["Zn", "2b", 0, 0, 0.5]], "relaxed_in": "r²SCAN", "starting_structure": "a calculated one from the Alexandria database"}, "ground_state": {"method": "r²SCAN", "program": "our DFT code", "energy_above_hull_meV_per_atom": 24, "magnetic_order": "none"}, "notes_on_the_results": {"notes": ["Within 1.5 eV of the Fermi level the density of states, per eV and atom and averaged over about 0.1 eV, is highest (0.79) at −1.30 eV. Within 1.5 eV of the Fermi level it is lowest (0.16) at −0.95 eV.", "The rest of the states lies in shells that aren't named, such as most elements' outer s, or in no orbital, as between the atoms. At the Fermi level it is so large that the named shells are a poor description. Most metals' empty p shells aren't projected on, so their neighbours' counts and shares take in part of that weight."]}, "run_times": {"this_property": ["Our DFT code, r²SCAN single point with density of states (8 atoms, 9×9×9 k-mesh, 17×17×17 k-mesh for the density of states): 27 s on 16 vCPUs (AMD EPYC)."]}}